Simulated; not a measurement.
{"formula": "Cu4AuAl", "space_group": "C2/m", "property": "Mössbauer parameters", "of": {"nucleus": "197Au"}, "method": {"name": "r²SCAN", "program": "dft", "known_error": "Those of linear gold(I) were 11 to 38% too small, and those of square-planar gold(III) up to 1.9 mm/s off, most of all where the measured one is near zero."}, "notes": ["Spin–orbit coupling is left out, which can move the gradients at and beside Au. In our tests it moved some heavy elements' by next to nothing, and Bi's in Bi₂Se₃ by over half.", "The line was fitted to shifts from −1.47 to +2.45 mm/s, so one outside that range may be further off."], "structure": {"cell": {"a": 8.393, "b": 3.696, "c": 5.298, "beta": 109.02}, "sites": [["Cu", "4i", 0.3256, 0, 0.6573], ["Cu", "4i", 0.3351, 0, 0.1775], ["Au", "2a", 0, 0, 0], ["Al", "2c", 0, 0, 0.5]], "relaxed_in": "r²SCAN", "starting_structure": "a calculated one from the Alexandria database"}, "values": {"sites": {"Au": {"isomer_shift_mm_per_s": null, "quadrupole_splitting_mm_per_s": 0.59, "Vzz_1e21_V_per_m2": 5.19, "asymmetry": 0.64, "Vzz_axis": "at 15° to its shortest bond (to Al)"}}}, "ground_state": {"method": "r²SCAN", "program": "dft", "energy_above_hull_meV_per_atom": 13, "magnetic_order": "none"}, "notes_on_the_results": {"notes": ["The parameters are for atoms at rest. Velocities are for the γ ray of 77.3 keV. The splitting has the sign of eQVzz, for the ground level's tabulated quadrupole moment Q of +547 mb (Stone, IAEA, INDC(NDS)-0833, 2021).", "At Au the isomer shift comes out as +2.93 mm/s.", "At Au, a coarser mesh of k-points changes the quadrupole splitting by 0.03 mm/s.", "By Löwdin's projections in the DFT code, Au's d orbitals hold 9.69 electrons, and dxy + dx²−y² − (dxz + dyz)/2 − dz² is +0.06, with z along the axis of Vzz. These counts move charge from anions to cations, so they compare only between sites with like neighbours, and to about 0.03 electron. A positive imbalance makes Vzz more positive, but uneven p orbitals, which aren't counted, often outweigh it.", "The isomer shift is against a source in Pt, from the density at the nucleus by a straight line that is fitted to the measured shifts of 12 sites. It misses those by nearly a fifth of their range, so the shift isn't given as a value."]}, "run_times": {"this_property": ["r²SCAN single point with electric field gradients (6 atoms, 5,408 k-points): 30 s on 16 vCPUs (Intel Xeon).", "r²SCAN single point with electric field gradients on a coarser k-mesh as a check (6 atoms, 2,304 k-points): 73 s on 4 vCPUs (Intel Xeon).", "r²SCAN single point (6 atoms, 1,280 k-points): 53 s on 4 vCPUs (AMD EPYC).", "Together these used 16 vCPU-minutes."]}}